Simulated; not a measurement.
{"formula": "ScAlN2", "space_group": "Pmc2_1", "property": "vacancy", "of": {"defect": "N vacancy", "site": ["N", "2a", 0, 0.1831, 0.5643], "charge": 0}, "method": {"name": "r²SCAN supercell, relaxed in a fixed cell", "program": "dft", "known_error": "In 25 pure metals the vacancy's energy was 0.3 eV from the measured one on average and up to 1.1 eV off, and five vacancies other than O's in compounds with a gap were 0.2 to 1.1 eV too low; no alloy or metallic compound was checked, and of magnetic compounds only two oxides, whose O vacancies were 0.3 and 0.9 eV too high."}, "notes": ["It is in a supercell of 96 atoms that repeats every 11.5 Å.", "In the compound the chemical potential of N is at most its element's, and wherever it is lower, the vacancy costs less by as much.", "Only the neutral defect was calculated, though in a crystal with a gap a charged one may cost less.", "An element's sites are numbered in the order in which the structure lists them.", "The remaining notes are on the crystal's structure and ground state.", "The gap in r²SCAN is typically 20 to 30% too narrow, by our tests."], "values": {"formation_energy_with_its_atom_put_in_its_element_eV": 4.62, "the_same_with_no_atom_moved_eV": 4.91, "element_as": "N₂ molecules", "change_of_net_moment_muB": 1.0}, "structure": {"cell": {"a": 3.323, "b": 5.904, "c": 4.952}, "sites": [["Sc", "2a", 0, 0.1755, 0], ["Al", "2b", 0.5, 0.3403, 0.4814], ["N", "2a", 0, 0.1831, 0.5643], ["N", "2b", 0.5, 0.3594, 0.1015]], "relaxed_in": "r²SCAN", "starting_structure": "an ordered model of a disordered alloy, made by putting other elements into a structure from the Materials Project or the Crystallography Open Database and relaxing it with the learned potential PET-OMat"}, "ground_state": {"method": "r²SCAN", "program": "dft", "energy_above_hull_meV_per_atom": 197, "magnetic_order": "none"}, "notes_on_the_results": {"notes": ["Of the sites that DFT relaxed, the cheapest is N1.", "Relaxing moves the nearest atoms: 2 Al by 0.08 Å outwards on average; 2 Sc by under 0.01 Å on average.", "The crystal's gap in r²SCAN is 3.42 eV, and the vacancy leaves 2.0 electrons in it, about 0.8 eV above the valence band, and 1.0 electrons in it, about 2.0 eV above the valence band, and 1.0 empty states in it, about 2.8 eV above the valence band. Further empty levels lie down to about 0.1 eV under the conduction band.", "A learned potential (PET-OMat) gave DFT its first guesses, and found no other low minimum by pushing the atoms around this vacancy. Also relaxed: N2, 0.12 eV higher (its largest move is Sc's 0.09 Å and its highest filled level lies about 2.4 eV above the valence band).", "The remaining notes are on the crystal's structure and ground state.", "Another structure of this formula, one from the Materials Project in space group Pna2_1, lies 20 meV per atom below the crystal."]}, "run_times": {"this_property": ["The learned potential PET-OMat, relaxations of a supercell with a vacancy (95 atoms, 2 defect positions): 45 s on 16 vCPUs (AMD EPYC).", "r²SCAN relaxation in a fixed cell, 5 runs (4 k-points): from 22 s (95 atoms, 6 steps) to 71 s (95 atoms, spin-polarised, 5 steps) on 16 vCPUs (AMD EPYC), summing to 3.0 min.", "r²SCAN single point, 8 runs (95 atoms, spin-polarised): from 30 s (4 k-points) to 82 s (16 k-points) on 16 vCPUs, summing to 6.0 min.", "r²SCAN single point, 2 runs (8 atoms): 5 s (48 k-points) and 7 s (192 k-points) on 4 vCPUs (AMD EPYC).", "Together these used 2.6 vCPU-hours.", "Its runs, timed or not, include those on the perfect crystal, but not any shared ones behind its element's energy."]}}